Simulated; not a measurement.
{"formula": "RbI", "space_group": "Fm-3m", "property": "large polarons", "method": {"name": "r²SCAN+rVV10, by Fröhlich's model and Feynman's solution of it, from the band masses, the Born charges and the vibrations at Γ, with the response to a field in r²SCAN", "program": "dft", "known_error": "In our tests on six simple semiconductors and halides, the electrons' coupling lay within 20% of the value that follows from measurements in five (listed by Devreese, arXiv:cond-mat/0004497) and was half of it in CuCl (whose measured phonon we took from memory), and holes, edges of d or f bands and compounds of Pb, Bi or Po weren't tested."}, "notes": ["Spin–orbit coupling is left out. Where an edge is made of the levels of I, other than s levels, it can change that carrier's mass severalfold, and the other values change with the mass.", "Masses are in electron masses, at the polar phonons' energy from each band edge, and α is the Fröhlich coupling. The model leaves out short-range forces, which can trap a carrier whatever its α.", "The remaining notes are on the crystal's structure and ground state.", "The gap of a halide in r²SCAN+rVV10 is typically 25 to 35% too narrow, by our tests.", "With spin–orbit coupling a gap in r²SCAN+rVV10 is usually too narrow, so it needn't be nearer the real one than the gap without."], "caution": "Some of these results are doubtful; see the notes after them.", "values": {"electron_frohlich_coupling": 2.8, "electron_polaron_binding_meV": 39, "electron_polaron_mass_m_e": 0.59, "hole_frohlich_coupling": 6.43, "hole_polaron_binding_meV": null, "hole_polaron_mass_m_e": null, "mean_longitudinal_polar_phonon_meV": 13}, "structure": {"cell": {"a": 7.302}, "sites": [["Rb", "4a", 0, 0, 0], ["I", "4b", 0.5, 0.5, 0.5]], "relaxed_in": "r²SCAN+rVV10", "starting_structure": "a measured one from the Crystallography Open Database"}, "ground_state": {"method": "r²SCAN+rVV10", "program": "dft", "energy_above_hull_meV_per_atom": 0, "magnetic_order": "none"}, "notes_on_the_results": {"notes": ["ε∞ is 2.70 and ε₀ is 4.56, and 1/ε∞ − 1/ε₀, as a mean over directions, is 0.151. The longitudinal polar modes that screen most lie at about 13 meV.", "Electrons, at Γ: the conductivity mass is 0.33, and α uses ⟨√m⟩² = 0.33. Summed over the polar modes, α is 2.80, and with a mean phonon of 13 meV the length √(ħ/2mω) is 29.4 Å. The polaron is bound by 38.5 meV, and its mass is 0.59.", "Holes, at Γ: the conductivity mass is 2.2, and α uses ⟨√m⟩² = 1.8, over 3 bands. Summed over the polar modes, α is 6.43, and with a mean phonon of 13 meV the length √(ħ/2mω) is 12.8 Å. The polaron is bound by 96.7 meV, and its mass is 21. The bands' mixing, which is left out, would make the polaron heavier. By direction and band, the masses run from about 0.48 to 3.4 or more, so one mass stands for them only roughly. The polaron's binding and mass count as no value, since so strongly coupled a carrier may well trap itself and hop, which a large polaron's model doesn't describe."]}, "run_times": {"this_property": ["r²SCAN+rVV10 finite-difference Γ-point phonons with their ground state (2 atoms, 5×5×5 k-mesh): 10 s on 4 vCPUs (AMD EPYC).", "r²SCAN DFPT permittivity and Born charges with their ground state (2 atoms, 5×5×5 k-mesh, further k-points of its own for the field's response): 7 s on 4 vCPUs (AMD EPYC).", "r²SCAN+rVV10 single point with band energies (2 atoms, 5×5×5 k-mesh, bands at 49 k-points): 5 s on 4 vCPUs (AMD EPYC).", "Together these used 88 vCPU-seconds."]}}